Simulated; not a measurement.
{"formula": "GaCr4Se8", "space_group": "F-43m", "property": "magnetic ground state among collinear orders", "method": {"name": "r²SCAN", "program": "dft", "known_error": "On metals of V to Ni other than oxides and halides in our tests, it told rightly whether a magnet has a net moment or is an antiferromagnet in 82 of 96, made strong magnets' net moments 14% too large on average, and gave moments to 13 of 22 that have no magnetic order. Its competing phases and elements may have used one too. Put on one zero, their energies agreed within 0.13 meV per atom in nine of ten, but about one magnetic run in fifty ended in another state."}, "notes": ["The moments are spins alone, and a site's is that within a sphere whose radius is about 0.4 of its atom's shortest bond.", "A label such as Se1 counts that element's sites, in the structure's order.", "The polarisation is averaged over about 0.1 eV.", "Without a U, r²SCAN can turn an insulating sulfide or selenide with moments into a metal, as r²SCAN did GaV₄S₈ in our tests, though most such metals had no gap in HSE06 either.", "r²SCAN can give a metal moments that are too large, or that the real one lacks, and can choose the wrong order."], "caution": "Some of these results are doubtful; see the notes after them.", "values": {"magnetic_order": "ferromagnetic", "kind_of_order_is_decided_in_this_method": true, "net_moment_μB_per_formula_unit": 11.0, "magnetisation_T": 0.45, "site_moments_μB": {"Ga": 0.03, "Cr": 2.85, "Se1": -0.11, "Se2": -0.19}, "spin_polarisation_at_fermi_level_percent": 100, "whole_band_gap_of_the_insulating_spin_eV": 0.42, "list_of_orders": [{"order": "parallel spins", "energy_meV_per_magnetic_atom": 0}, {"order": "spins opposed in none of the Cr–Cr pairs at 3.45 Å, half at 3.91 Å and half at 6.38 Å", "energy_meV_per_magnetic_atom": 20}, {"order": "spins opposed in none of the Cr–Cr pairs at 3.45 Å, 2/3 at 3.91 Å and 2/3 at 6.38 Å", "energy_meV_per_magnetic_atom": 26}, {"order": "spins opposed in 2/3 of the Cr–Cr pairs at 3.45 Å, none at 3.91 Å and 2/3 at 6.38 Å", "energy_meV_per_magnetic_atom": 42}]}, "structure": {"cell": {"a": 10.413}, "sites": [["Ga", "4a", 0, 0, 0], ["Cr", "16e", 0.3828, 0.3828, 0.3828], ["Se", "16e", 0.1344, 0.1344, 0.1344], ["Se", "16e", 0.6202, 0.6202, 0.6202]], "relaxed_in": "r²SCAN", "starting_structure": "a calculated one, made by putting other elements into a structure from the Materials Project or the Crystallography Open Database and relaxing it with the learned potential PET-OMat"}, "ground_state": {"method": "r²SCAN", "program": "dft", "energy_above_hull_meV_per_atom": 4}, "notes_on_the_results": {"notes": ["By their coarse meshes of k-points, the list's energies can be several meV off.", "This is the lowest state found from 15 collinear starts. The list's distances and energies, per Cr, are from rougher runs with fewer k-points, on the structure relaxed from parallel spins. With the two compared states relaxed and with the full k-points, the best other state lies 15.4 meV per Cr higher. The list leaves out further states, from +63 up.", "It is a half-metal, with its gap in the minority spin."]}}